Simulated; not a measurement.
{"formula": "ZrVSe4", "space_group": "C2/m", "property": "magnetocrystalline anisotropy and orbital moments", "method": {"name": "r²SCAN with spin–orbit coupling, in the projected form, by second variation, summed by tetrahedra", "program": "dft", "known_error": "On 20 ferromagnetic metals in our tests, given their measured structures and orders, it had the measured easy direction for 16 and the anisotropy constant within a factor of two for 10, but another order can reverse its sign. r²SCAN has no unique form for spins that can tilt. On 60 random magnets with small cells, in the DFT code but with smearing, older PAW data and coarser k-meshes, the spin–orbit part in its multicollinear form, which we trust less, differed from the projected form's by a median of 21%, and had the other sign for 6. In the projected form, second variation came within 10% of self-consistent runs for 56 of the 58 of those that had both."}, "notes": ["These values belong to the calculated collinear order, which may well not be the real one, and another order would have others.", "The anisotropy is for 0 K, and includes the dipolar energy. We haven't tested the orbital moments against measurements.", "An element's sites are numbered as they come in the structure.", "The remaining notes are on the crystal's structure and ground state.", "Without a U, r²SCAN+rVV10 can turn an insulating sulfide or selenide with moments into a metal, as r²SCAN did GaV₄S₈ in our tests, though most such metals had no gap in HSE06 either.", "r²SCAN+rVV10 can give a metal moments that are too large, or that the real one lacks, and can choose the wrong order."], "caution": "The crystal's structure or ground state is in some doubt; see the notes after the results.", "structure": {"cell": {"a": 13.745, "b": 3.616, "c": 6.25, "beta": 116.8}, "sites": [["Zr", "2a", 0, 0, 0], ["V", "2d", 0, 0.5, 0.5], ["Se", "4i", 0.124, 0, 0.7731], ["Se", "4i", 0.3702, 0, 0.693]], "relaxed_in": "r²SCAN+rVV10", "starting_structure": "a calculated one from the Alexandria database"}, "values": {"anisotropy_constant_MJ_per_m3": 0.36, "anisotropy_energy_meV_per_magnetic_atom": 0.31, "easy_axis": "[1 0 0.04]", "hard_axis": "[0.20 0 1]", "direction_is_clear_of_the_k_point_error": true, "spin_magnetisation_T": 0.09, "orbital_moments_μB": {"spins along [1 0 0.04]": {"V": -0.036, "Se1": 0.007, "Se2": 0.008}, "spins along b": {"V": -0.023, "Se1": 0.012, "Se2": 0.005}}}, "ground_state": {"method": "r²SCAN+rVV10", "program": "dft", "energy_above_hull_meV_per_atom": 78, "magnetic_order": "ferromagnetic", "kind_of_order_is_decided_in_this_method": false}, "notes_on_the_results": {"notes": ["Spin–orbit coupling is added to the collinear state by second variation. In r²SCAN the spin moments within atomic spheres are Zr 0.03, V 1.38, Se1 −0.12, Se2 −0.07 μB.", "The easiest direction is [1 0 0.04]. Spins along b cost 0.309 meV per magnetic atom more, and along [0.20 0 1], the hardest, 0.339. The barrier between the first two is K = 0.357 MJ/m³, to within about 0.101 from the k-points and how they are summed.", "In meV per magnetic atom, the energy along b less that along [1 0 0.04] is made of +0.177 from spin–orbit coupling in second variation with smearing, +0.138 from removing the smearing and −0.006 from the dipolar fields between the atoms (without a sample's shape). Half the change in each element's spin–orbit energy is Zr −0.022, V +0.094, Se +0.058. That splits what two elements cause together equally between them, and would add up to the first part if second order were exact. The shares leave out what removing the smearing adds, so they are at best a rough guide to which element causes the anisotropy.", "Orbital moments are means over a site's atoms, projected on orthogonalised (Löwdin) atomic orbitals, in second variation, and positive where parallel to the atom's spin.", "The anisotropy field 2|K|/M would be 9.5 T and the hardness 7.10, but no field, magnetic hardness or energy product is given as a value where μ₀M is under 0.2 T.", "The dipolar part is summed over the spin density of the run without spin–orbit coupling. It leaves out each atom's field on itself, taking an atom to be all the points that lie nearest to it.", "In its projected form, r²SCAN sees the spin density only along the direction that is being tested, so a tilt of the spins away from that direction has no exchange field.", "The finest k-mesh has 8,100 points. The directions' energies are summed on it by tetrahedra, which have no smearing but converge more slowly with the k-mesh. The density, the spin and orbital moments and the elements' shares have a Gaussian smearing of 0.1 eV. The PAW data and the cutoff, of 495 eV, are the defaults of the DFT code.", "The remaining notes are on the crystal's structure and ground state.", "The magnetic order is undecided, since the lowest states are too close to rank with confidence."]}, "run_times": {"this_property": ["r²SCAN single point (6 atoms, 300 k-points, spin-polarised): 24 s on 4 vCPUs (Intel Xeon).", "NumPy and SciPy, dipolar sum over the spin density: 2 s on 4 vCPUs (Intel Xeon).", "r²SCAN single point with force-theorem magnetic anisotropy, continued from the converged state, 2 runs (6 atoms, 300 k-points, spin-polarised): 3.2 min (2,400-point k-mesh for the non-self-consistent bands) and 6.7 min (8,100-point k-mesh for the non-self-consistent bands) on 4 vCPUs (Intel Xeon).", "Together these used 41 vCPU-minutes."]}}